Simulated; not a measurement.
{"material": "GaSe on BiTeBr", "family": "stacked monolayers of unlike semiconductors", "design": {"first": "BiTeBr", "second": "GaSe"}, "what": "The band offsets of one monolayer on another. The barrier for an electron is the second sheet's conduction edge less the first's, and for a hole the first's valence edge less the second's. Where a sheet's two faces are of different elements, the one named last faces the other sheet. A polar sheet's free structure may be given either way up. No sheet's stability was tested. Structures are Cartesian, in Å.", "method": "The programs are VASP 6.6.1 (our patched build r9) and our DFT code, both without spin polarisation. Each free sheet is relaxed in r²SCAN+rVV10 in VASP, within its structure type, after a rough relaxation in PBEsol. Its band edges against the vacuum are from HSE06 in VASP, plus a shift by spin–orbit coupling. Its r²SCAN edges, which are given for comparison, are also VASP's, without the coupling. For BiTeBr, the spin–orbit shift is the difference between HSE06's bands with and without the coupling, in our DFT code. That sheet's bands are then interpolated onto a finer k-mesh, with the help of r²SCAN's bands with the coupling, also from our DFT code. The rise in the vacuum level across BiTeBr is from HSE06 in VASP, plus what the coupling adds to it in our DFT code's HSE06. For GaSe, the spin–orbit shift is from r²SCAN in VASP. A slightly strained common cell gives the spacing, the binding and the dipole that joining makes, which is added to the offsets. The stack is relaxed in r²SCAN+rVV10 in VASP, with no dipole correction. Its binding and dipole are from single points in r²SCAN+rVV10 in our DFT code, with a dipole correction and without spin–orbit coupling. The common cell stands for a twisted or incommensurate stack, on which the spacing and binding depend. The sheets' mixing of states and screening of each other are left out, as are excitons, and an alloy is one ordered cell. The check against measurements used only VASP, with spin–orbit shifts from r²SCAN, so the steps in our DFT code are untested against measurement.", "check_against_measurements": {"summary": "No barrier for electrons was scored against a measurement in this family. Five between dichalcogenides of Mo, W or Pt were missed by 0.07 eV on average (Baranowski 2017, Li 2021, Catanzaro 2023, Zhao 2024, Zhang 2025). The one that was found for another sheet, from MoS₂ into BN, is converted from two measurements for holes that disagree (Xing 2020, Huberich 2026), and the calculation is 1.3 eV under their mean. The barrier for holes failed its check, mostly through doubtful measurements that it missed by up to 2.8 eV, as from WSe₂ into SnS₂ (Zribi 2019). It was 0.4 to 0.5 eV too small into BN from three dichalcogenides (Ulstrup 2019, Sushko 2020, Magorrian 2022), and 0.4 too large from MoSe₂ into PbI₂ (Xiao 2020). From WS₂ into GaS it is 0.97 eV, against 0.58 for stoichiometric GaS and 0.92 for a sulphur-poor film (Lu 2021). The least change below is a guess from those misses. No binding energy was checked.", "properties": {"barrier for electrons": {"bar": "unchecked", "least_change_taken_as_resolved": "0.6 eV"}}, "failed": {"barrier for holes": "an error in a change of 1.12 eV, against a bar of 0.35 and 1.07 for predicting no change, mostly through three doubtful measurements among nine"}}, "caution": "Some of these results are doubtful; see the notes after them.", "first": {"name": "BiTeBr", "formula": "BiTeBr", "structure_type": "octahedra, like CdI₂", "edges_against_the_facing_vacuum_eV": {"r2SCAN": {"valence": -6.791, "conduction": -4.794}, "HSE06": {"valence": -7.059, "conduction": -4.787}, "HSE06_with_spin_orbit_shift": {"valence": -6.918, "conduction": -5.692}}, "edges_in_this_cell's_zone": ["0.24 Å⁻¹ from Γ", "Γ"], "gap_eV": 1.226, "least_direct_gap_eV": 1.325, "vacuum_rise_from_far_to_facing_side_eV": 1.069, "before_relaxing": {"symbols": ["Br", "Bi", "Te"], "cell": [[4.0326, 0.0, 0.0], [-2.0163, 3.492334, 0.0], [0.0, 0.0, 17.483081]], "positions": [[0.0, 2.328223, 7.0], [0.0, 0.0, 8.591157], [2.0163, 1.164111, 10.483081]]}, "relaxed": {"symbols": ["Br", "Bi", "Te"], "cell": [[4.280194, 0.0, 0.0], [-2.140097, 3.706757, 0.0], [0.0, 0.0, 17.579722]], "positions": [[-0.0, 2.471171, 7.0], [-0.0, 0.0, 8.828595], [2.140097, 1.235586, 10.579722]]}}, "second": {"name": "GaSe", "formula": "GaSe", "structure_type": "like GaSe, with pairs of bonded cations", "edges_against_the_facing_vacuum_eV": {"r2SCAN": {"valence": -6.069, "conduction": -3.491}, "HSE06": {"valence": -6.356, "conduction": -3.353}, "HSE06_with_spin_orbit_shift": {"valence": -6.333, "conduction": -3.35}}, "edges_in_this_cell's_zone": ["0.28 Å⁻¹ from Γ", "Γ"], "gap_eV": 2.983, "least_direct_gap_eV": 3.05, "vacuum_rise_from_far_to_facing_side_eV": 0.0, "before_relaxing": {"symbols": ["Se", "Ga", "Ga", "Se"], "cell": [[3.7268, 0.0, 0.0], [-1.8634, 3.227503, 0.0], [0.0, 0.0, 18.655148]], "positions": [[0.0, 2.151669, 7.0], [0.0, 0.0, 8.107574], [0.0, 0.0, 10.547574], [0.0, 2.151669, 11.655148]]}, "relaxed": {"symbols": ["Se", "Ga", "Ga", "Se"], "cell": [[3.751026, 0.0, 0.0], [-1.875513, 3.248484, 0.0], [0.0, 0.0, 18.760122]], "positions": [[-0.0, 2.165656, 7.0], [-0.0, 0.0, 8.164081], [-0.0, 0.0, 10.596041], [-0.0, 2.165656, 11.760122]]}}, "alignment": "type II, with electrons in BiTeBr and holes in GaSe, 0.68 eV apart", "barriers_from_first_into_second_eV": {"electron": 2.306, "hole": -0.548}, "stack": {"principal_strains": [[0.006, 0.006], [-0.0059, -0.0059]], "spacing_A": 3.502, "rigid_binding_meV_per_A2": 10.32, "rise_of_second_sheet_by_the_dipole_eV": -0.037, "before_relaxing": {"symbols": ["Br", "Bi", "Te", "Br", "Bi", "Te", "Br", "Bi", "Te", "Se", "Ga", "Ga", "Se", "Se", "Ga", "Ga", "Se", "Se", "Ga", "Ga", "Se", "Se", "Ga", "Ga", "Se"], "cell": [[7.457915, 0.0, 0.0], [3.728957, 6.458743, 0.0], [0.0, 0.0, 25.651844]], "positions": [[2.485971, 0.0, 10.579722], [0.0, 0.0, 8.751127], [4.971943, 4.305829, 7.0], [6.214928, 2.152914, 10.579722], [3.728957, 2.152914, 8.751127], [4.971943, 0.0, 7.0], [2.485971, 4.305829, 10.579722], [7.457914, 4.305829, 8.751127], [1.242986, 2.152914, 7.0], [4.038957, 2.322914, 18.651844], [2.174479, 3.399372, 17.487763], [2.174479, 3.399372, 15.055803], [4.038957, 2.322914, 13.891722], [7.767915, 2.322914, 18.651844], [5.903436, 3.399372, 17.487763], [5.903436, 3.399372, 15.055803], [7.767915, 2.322914, 13.891722], [5.903436, 5.552286, 18.651844], [0.31, 0.17, 17.487763], [0.31, 0.17, 15.055803], [5.903436, 5.552286, 13.891722], [9.632393, 5.552286, 18.651844], [4.038957, 0.17, 17.487763], [4.038957, 0.17, 15.055803], [9.632393, 5.552286, 13.891722]]}, "relaxed": {"symbols": ["Br", "Bi", "Te", "Br", "Bi", "Te", "Br", "Bi", "Te", "Se", "Ga", "Ga", "Se", "Se", "Ga", "Ga", "Se", "Se", "Ga", "Ga", "Se", "Se", "Ga", "Ga", "Se"], "cell": [[7.457915, 0.0, 0.0], [3.728957, 6.458743, 0.0], [0.0, 0.0, 25.837423]], "positions": [[2.489515, 0.008566, 10.5557], [-9e-06, 0.000491, 8.737147], [4.972471, 4.307422, 7.000003], [6.209707, 2.152696, 10.565468], [3.72796, 2.152515, 8.744935], [4.972597, -0.00146, 7.0], [9.945351, 4.297634, 10.561613], [7.458149, 4.30539, 8.738648], [1.24124, 2.152623, 7.000077], [4.03794, 2.323003, 18.837423], [2.175202, 3.399571, 17.660732], [2.176088, 3.399591, 15.230793], [4.03782, 2.322689, 14.055791], [7.767533, 2.323135, 18.836906], [5.903652, 3.397931, 17.660939], [5.904011, 3.397299, 15.231949], [7.772912, 2.323345, 14.060771], [5.902608, 5.551805, 18.836278], [0.310251, 0.170255, 17.661381], [0.310288, 0.171445, 15.233168], [5.901603, 5.545807, 14.070963], [9.631414, 5.55245, 18.836597], [4.038806, 0.170456, 17.66105], [4.039808, 0.172067, 15.232218], [9.630757, 5.557792, 14.065146]]}}, "notes_on_the_results": {"warnings": ["One barrier is too near zero for this method to settle the type of alignment."]}, "run_times": ["HSE06 bands of a free sheet in our DFT code, on 12×12 k-points (3 atoms): 24 s on 16 vCPUs (Intel Xeon).", "HSE06 bands of a free sheet with spin–orbit coupling in our DFT code, on 12×12 k-points (3 atoms): 322 s on 16 vCPUs (AMD EPYC).", "r²SCAN bands of a free sheet with spin–orbit coupling in our DFT code, on 24×24 k-points (3 atoms): 55 s on 16 vCPUs (Intel Xeon).", "single point in r²SCAN+rVV10, in our DFT code, 3 runs (9 to 25 atoms): 8 to 17 s each on 8 vCPUs (AMD EPYC)."]}